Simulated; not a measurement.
{"property": "core-level binding energies and their shifts (XPS)", "surface": "amorphous SiO₂ with 4.1 OH per nm²", "species": "ZrCp(NMe2)3 ((cyclopentadienyl)tris(dimethylamido)zirconium), after a reaction on the surface. It has become C11H24N3Zr (with H from the slab, bonded to the surface's O). Within the slab 1 O–H bond opened.", "structure_from": "r²SCAN+rVV10 in our DFT code relaxed it, after a search with a learned potential. That search was for the whole adsorbate and met this product on the way, so other products may lie lower, and the barrier to it wasn't calculated. In that functional it lies at -2.26 eV from the clean slab and the free adsorbate.", "series": ["Core levels of the products of the adsorption of compounds of Zr on amorphous SiO₂ with 4.1 OH per nm², changing the ligands", "Core levels of the products of the adsorption of ZrCp(NMe2)3 on hydroxylated amorphous oxides, changing the oxide", "Core levels of the products of the adsorption of ZrCp(NMe2)3 on hydroxylated SiO₂, changing its form and face", "Core levels of the products of the adsorption of ZrCp(NMe2)3 on the metals, nitrides and oxides that meet in selective deposition, changing the surface", "Core levels of the products of the adsorption of ZrCp(NMe2)3 on amorphous SiO₂, changing how the surface is ended"], "slab": "The slab was cut from a glass that the learned potential PET-MAD-S 1.6 quenched from the melt, and that r²SCAN+rVV10 relaxed to zero stress. Its lower part is held, and the cut bonds there are capped with H or OH. That potential chose which silanols to condense, and annealed the top, and r²SCAN+rVV10 then chose among several forms. Here its cell has 60 O, 29 Si, 35 H, Zr, 11 C and 3 N in all, on 1.45 nm², which makes 0.69 of the added species per nm². This is one patch of 1.5 nm² of one glass, whose sites differ from each other and from other patches'. It has strained small rings, and hollows about 5 Å deep. The clean face is metastable, as a rearranged form of a slab of 101 atoms lies about 1.6 eV lower in r²SCAN+rVV10.", "definition": "A binding energy is the energy that takes one electron out of that atom's core shell, with the other electrons relaxed and the nuclei held, as in the main line of an X-ray photoelectron spectrum (XPS). It counts from the clean face's vacuum level, with the substrate's own lines held where they are on the clean face, as spectra are aligned in practice. A measured spectrum counts from the sample's Fermi level, and so lies several eV lower, so it's the distances between the lines here, the substrate's included, that compare with one. A shift is this line less the other, so that a positive one is a higher binding energy. Its initial-state part is the change in the depth of the shell's Kohn–Sham level without a hole, and its final-state part is the rest, which is negative where the hole is better screened. Satellites, multiplets and vibrations are left out.", "method": "Plane-wave PAW DFT in VASP 6.6.1, in r²SCAN, HSE06 and PBEsol, all on that one structure, with a cutoff of 450 eV, real-space projectors, Gaussian smearing of 0.05 eV, the Γ point, and the Coulomb kernel cut off across the vacuum. The PAW files are O, Si_GW, H, Zr_sv, C and N_GW. Each energy is the difference of two self-consistent total energies, with and without the hole (ΔSCF). The hole is spherical and has no spin, and the rest of the core is frozen. The runs have no spin. The electron leaves the slab. Our own classical correction turns the thin slab, with a hole in every cell, into a thick solid with one hole. It treats the hole as a charge in a layered dielectric (after Komsa and Pasquarello, Phys. Rev. Lett. 110, 095505, 2013), whose permittivity is the slab's own answer to a field in r²SCAN. With a hole the bands' fillings are held, with few or no empty bands, so VASP's warnings of too few bands and of their order are expected. The energy is minimised until a step gains under 3 meV, or for at most 16 steps (twice, if those still gain over 30), in PBEsol from the ground state's orbitals, and then in each other functional from the last one's. That aims at the state which grows out of the ground state, though where the hole pulls an empty level down, electrons can drift into it. Charges are Bader's, from critic2, and count the hole's own. They're only a rough guide to a shift, since a hole makes its atom's basin swell, and the border between two atoms of one element moves easily. So a species' gain of Bader electrons overstates what the hole draws from the slab, most of all where its atom is bonded to the surface. A bond here is a distance within about 0.4 Å of the sum of two covalent radii.", "scale": "The calculation gives only differences, so each functional is made to match one measured line of each element, which no shift depends on: Zr 3d5/2 at 178.8 eV from the Fermi level in zirconium (as given by the X-Ray Data Booklet), with HSE06 made to match r²SCAN on ZrCl4 gas instead; N 1s at 405.52 eV in NH3 gas (as given by Jana and Herbert, 2023); C 1s at 290.84 eV in CH4 gas (as given by Wang and Chong, 2025); O 1s at 539.9 eV in H2O gas (as given by Ozaki et al., 2016); Si 2p3/2 at 107.1 eV in SiH4 gas (our estimate from the 107.3 eV that Ozaki et al., 2016 give for Si 2p, which we take for the doublet's centre). ", "known_errors": "Our lab check was on OH, water and small molecules on oxides, half of them on TiO₂. r²SCAN missed 14 measured shifts between two lines of one element in one sample by 0.30 eV on average, or 11% of their mean size (HSE06 by 0.31 eV and PBEsol by 0.29 eV), and by 1.1 at most, and had the right sign in 14 of the 14 of 0.2 eV or more. It missed 4 distances between lines of unlike elements by 0.34 eV on average, or 0.16% (HSE06 by 0.26 eV and PBEsol by 0.53 eV), and by 0.5 at most. That met our own marks. It had no case like this one, with such a species on this sort of substrate, so these values' errors may be larger. A transition metal's own line in a compound is less sure: r²SCAN missed 6 measured shifts of Ti, Cr, Fe and Co between gases by 0.45 eV on average, or 18% (HSE06 by 0.30 eV). The scale of Zr is set in a metallic crystal, and carries over to other materials less well. On such scales r²SCAN's binding energies of gases were off from measurements by -0.1 to +0.1 eV for Sn, -1.2 to -0.3 eV for Ti, -1.1 to -0.3 eV for Cr, +0.3 to +0.4 eV for Fe and +0.2 to +0.9 eV for Co (at most 0.3%), and no other element was tested. A distance between such a line and another element's has that error too, and shifts between like compounds should be surer. On the molecules by which we chose the PAW files, r²SCAN's shifts differed on average from those of all-electron PySCF, whose whole core relaxes, by 0.05 eV for Zr (2%; 4 molecules; 0.05 eV in the final-state part alone), 0.04 eV for N (1%; 8 molecules; 0.02 eV in the final-state part alone), 0.05 eV for C (1%; 10 molecules; 0.03 eV in the final-state part alone), 0.03 eV for O (2%; 8 molecules; 0.05 eV in the final-state part alone) and 0.18 eV for Si (7%; 6 molecules; 0.11 eV in the final-state part alone). In tests on a few insulators and semiconductors, a line moved by 0.03 eV on average and 0.16 at most with the holes twice as far apart, at the same coverage (21 holes, in PBEsol); by 0.03 eV on average and 0.10 at most with a thicker slab (9 holes, in PBEsol); by 0.01 eV on average and 0.08 at most with a finer k-mesh (15 holes, in PBEsol); by 0.03 eV on average and 0.13 at most with a cutoff of 600 eV and exact projectors (9 holes, in r²SCAN). Between our thin slabs of one compound, the distance of the substrate's own lines from each other varies by up to about 0.4 eV (0.7 in SrTiO₃). No shift of a surface species from a free molecule was checked against measurements, and such a one also has the error of the face's vacuum level. The lines are for this coverage, and include the field of the species in the other cells. In three PBEsol tests outside metals, a quarter of the coverage moved a line by 0.14 to 0.37 eV, or 14 to 27% of the species' change to the vacuum level. A line also depends on its structure: bonds 0.02 Å shorter moved one molecule's Hf 4f by 0.22 eV.", "substrate": {"about": "Its own lines are of a hole on one atom near the clean slab's middle, which is only 5 Å under its outermost atoms, moved by their initial-state shifts to the mean of that element's atoms there.", "binding_energy_eV": {"Si 2p3/2": {"r²SCAN": 108.86, "HSE06": 108.91, "PBEsol": 108.59}, "O 1s": {"r²SCAN": 538.2, "HSE06": 538.17, "PBEsol": 538.16}}, "standard_deviation_of_those_atoms'_levels_in_r²SCAN_eV": {"Si": 0.18, "O": 0.16}, "electronic_permittivity_in_the_slab's_middle_in_r²SCAN": 2.3, "change_of_the_vacuum_level_from_the_clean_face's_in_r²SCAN_eV": -0.32}, "lines": [{"line": "Zr 3d5/2", "atom": "Zr1", "which_is": "Zr in C11H24N3Zr, bonded to 3 N and 5 C, and to O of the surface", "atoms_like_it_with_itself": 1, "bond_lengths_ang": {"N": [2.04, 2.08, 2.58], "C": [2.53, 2.55, 2.55, 2.6, 2.6], "surface O": [2.15]}, "height_over_the_clean_face's_outermost_heavy_atom_ang": 1.9, "binding_energy_eV": {"r²SCAN": 185.95, "HSE06": 185.9, "PBEsol": 185.63}, "shifts": [{"from": "free ZrCp(NMe2)3's Zr bonded to 3 N and 5 C", "eV": {"r²SCAN": 0.49, "HSE06": 0.5, "PBEsol": 0.44}, "initial-state_part_in_r²SCAN_eV": 0.96, "final-state_part_in_r²SCAN_eV": -0.47}], "in_r²SCAN": {"bader_charge_without_and_with_the_hole_e": [2.35, 2.25], "species'_gain_of_bader_electrons_with_the_hole": 0.12, "correction_for_the_hole's_images_already_included_eV": 2.58}}, {"line": "N 1s", "atom": "N2", "which_is": "N in C11H24N3Zr, bonded to H, 2 C and Zr", "atoms_like_it_with_itself": 1, "bond_lengths_ang": {"H": [1.02], "C": [1.47, 1.47], "Zr": [2.58]}, "hydrogen_bonds": ["donated to O, 2.14 Å from the H"], "height_over_the_clean_face's_outermost_heavy_atom_ang": 0.5, "binding_energy_eV": {"r²SCAN": 404.8, "HSE06": 404.86, "PBEsol": 404.82}, "shifts": [{"from": "free ZrCp(NMe2)3's N bonded to 2 C and Zr (the mean of 3 such atoms, at 402.79 eV in r²SCAN, which lie from 402.59 to 402.92)", "eV": {"r²SCAN": 2.01, "HSE06": 2.05, "PBEsol": 1.83}, "initial-state_part_in_r²SCAN_eV": 1.9, "final-state_part_in_r²SCAN_eV": 0.11}], "in_r²SCAN": {"bader_charge_without_and_with_the_hole_e": [-1.19, -1.21], "species'_gain_of_bader_electrons_with_the_hole": 0.05, "correction_for_the_hole's_images_already_included_eV": 2.47}}, {"line": "C 1s", "atom": "C3", "which_is": "C in C11H24N3Zr, bonded to 3 H and N", "atoms_like_it_with_itself": 2, "bond_lengths_ang": {"H": [1.09, 1.1, 1.1], "N": [1.44]}, "height_over_the_clean_face's_outermost_heavy_atom_ang": 2.8, "binding_energy_eV": {"r²SCAN": 290.4, "HSE06": 290.4, "PBEsol": 290.37}, "shifts": [{"from": "free ZrCp(NMe2)3's C bonded to 3 H and N", "eV": {"r²SCAN": -0.41, "HSE06": -0.4, "PBEsol": -0.43}, "initial-state_part_in_r²SCAN_eV": 0.1, "final-state_part_in_r²SCAN_eV": -0.51}], "in_r²SCAN": {"bader_charge_without_and_with_the_hole_e": [0.43, -0.71], "species'_gain_of_bader_electrons_with_the_hole": 0.06, "range_of_the_like_atoms'_initial-state_shifts_from_this_one_eV": [0.0, 0.08], "correction_for_the_hole's_images_already_included_eV": 2.6}}, {"line": "C 1s", "atom": "C4", "which_is": "C in C11H24N3Zr, bonded to 3 H and N", "atoms_like_it_with_itself": 4, "bond_lengths_ang": {"H": [1.09, 1.09, 1.1], "N": [1.47]}, "height_over_the_clean_face's_outermost_heavy_atom_ang": -0.8, "binding_energy_eV": {"r²SCAN": 290.77, "HSE06": 290.79, "PBEsol": 290.67}, "shifts": [{"from": "free ZrCp(NMe2)3's C bonded to 3 H and N", "eV": {"r²SCAN": -0.04, "HSE06": -0.01, "PBEsol": -0.13}, "initial-state_part_in_r²SCAN_eV": 0.62, "final-state_part_in_r²SCAN_eV": -0.66}], "in_r²SCAN": {"bader_charge_without_and_with_the_hole_e": [0.39, -0.77], "species'_gain_of_bader_electrons_with_the_hole": 0.03, "range_of_the_like_atoms'_initial-state_shifts_from_this_one_eV": [-0.06, 0.2], "correction_for_the_hole's_images_already_included_eV": 2.41}}, {"line": "N 1s", "atom": "N5", "which_is": "N in C11H24N3Zr, bonded to 2 C and Zr", "atoms_like_it_with_itself": 1, "bond_lengths_ang": {"C": [1.44, 1.44], "Zr": [2.08]}, "height_over_the_clean_face's_outermost_heavy_atom_ang": 2.1, "binding_energy_eV": {"r²SCAN": 402.33, "HSE06": 402.33, "PBEsol": 402.5}, "shifts": [{"from": "free ZrCp(NMe2)3's N bonded to 2 C and Zr (the mean of 3 such atoms, at 402.79 eV in r²SCAN, which lie from 402.59 to 402.92)", "eV": {"r²SCAN": -0.46, "HSE06": -0.48, "PBEsol": -0.49}, "initial-state_part_in_r²SCAN_eV": 0.07, "final-state_part_in_r²SCAN_eV": -0.53}], "in_r²SCAN": {"bader_charge_without_and_with_the_hole_e": [-1.28, -1.21], "species'_gain_of_bader_electrons_with_the_hole": 0.07, "correction_for_the_hole's_images_already_included_eV": 2.57}}, {"line": "N 1s", "atom": "N6", "which_is": "N in C11H24N3Zr, bonded to 2 C and Zr", "atoms_like_it_with_itself": 1, "bond_lengths_ang": {"C": [1.44, 1.45], "Zr": [2.04]}, "height_over_the_clean_face's_outermost_heavy_atom_ang": 2.6, "binding_energy_eV": {"r²SCAN": 402.98, "HSE06": 402.97, "PBEsol": 403.16}, "shifts": [{"from": "free ZrCp(NMe2)3's N bonded to 2 C and Zr (the mean of 3 such atoms, at 402.79 eV in r²SCAN, which lie from 402.59 to 402.92)", "eV": {"r²SCAN": 0.19, "HSE06": 0.16, "PBEsol": 0.17}, "initial-state_part_in_r²SCAN_eV": 0.71, "final-state_part_in_r²SCAN_eV": -0.52}], "in_r²SCAN": {"bader_charge_without_and_with_the_hole_e": [-1.27, -1.2], "species'_gain_of_bader_electrons_with_the_hole": 0.08, "correction_for_the_hole's_images_already_included_eV": 2.59}}, {"line": "C 1s", "atom": "C7", "which_is": "C in C11H24N3Zr, bonded to H, 2 C and Zr", "atoms_like_it_with_itself": 5, "bond_lengths_ang": {"H": [1.08], "C": [1.41, 1.41], "Zr": [2.55]}, "height_over_the_clean_face's_outermost_heavy_atom_ang": 4.2, "binding_energy_eV": {"r²SCAN": 289.73, "HSE06": 289.84, "PBEsol": 289.78}, "shifts": [{"from": "free ZrCp(NMe2)3's C bonded to H, 2 C and Zr", "eV": {"r²SCAN": -0.1, "HSE06": -0.11, "PBEsol": -0.12}, "initial-state_part_in_r²SCAN_eV": 0.43, "final-state_part_in_r²SCAN_eV": -0.53}], "in_r²SCAN": {"bader_charge_without_and_with_the_hole_e": [-0.16, -1.27], "species'_gain_of_bader_electrons_with_the_hole": 0.07, "range_of_the_like_atoms'_initial-state_shifts_from_this_one_eV": [-0.02, 0.08], "correction_for_the_hole's_images_already_included_eV": 2.65}}, {"line": "O 1s", "atom": "O8", "which_is": "surface O bonded to Si, and to Zr of the species", "atoms_like_it_with_itself": 1, "bond_lengths_ang": {"Si": [1.6], "species Zr": [2.15]}, "hydrogen_bonds": ["accepted from O, 1.76 Å from the H"], "height_over_the_clean_face's_outermost_heavy_atom_ang": -0.2, "binding_energy_eV": {"r²SCAN": 536.18, "HSE06": 536.16, "PBEsol": 536.25}, "shifts": [{"from": "the substrate's own line", "eV": {"r²SCAN": -2.02, "HSE06": -2.01, "PBEsol": -1.91}, "initial-state_part_in_r²SCAN_eV": -1.29, "final-state_part_in_r²SCAN_eV": -0.73}], "in_r²SCAN": {"bader_charge_without_and_with_the_hole_e": [-1.52, -0.87], "correction_for_the_hole's_images_already_included_eV": 2.44}}], "agreement_of_the_functionals": {"shifts_whose_sign_they_agree_on": 7, "shifts_whose_sign_they_disagree_on": 0, "other_shifts_within_0.1_eV_of_zero_in_one_or_more": 1, "their_mean_span": "0.08 eV, or 11% of the shifts' mean size"}, "clean_face's_top_atoms'_binding_energies_in_r²SCAN_eV": ["O bonded to H and Si, 0.0 Å deep: 537.80", "O bonded to H and Si, 0.4 Å deep: 538.92", "O bonded to 2 Si, 2.8 Å deep: 538.15"], "structure": {"about": "In Å, with z along the outward normal. The atoms with lines are numbered, and the rest of the species and the slab's nearest atoms follow.", "cell_ang": [[12.048, 0.0, 0.0], [-0.184, 12.041, 0.0], [0.0, 0.0, 26.0]], "atoms": ["Zr1 0.00 0.00 0.00", "N2 1.11 -1.91 -1.33", "C3 0.43 3.03 0.90", "C4 1.56 -1.62 -2.70", "N5 -0.39 2.03 0.28", "N6 1.88 0.15 0.78", "C7 -0.74 -0.74 2.33", "O8 -0.65 0.26 -2.04", "H 0.33 -2.56 -1.44", "C -0.41 -1.95 1.68", "C -1.33 -2.15 0.63", "C -2.23 -1.06 0.62", "C -1.88 -0.20 1.68", "H 0.40 -2.60 1.95", "H -1.36 -2.99 -0.05", "H -3.07 -0.93 -0.04", "H -2.37 0.73 1.94", "H -0.22 -0.30 3.16", "C 2.16 -2.64 -0.61", "H 2.33 -0.84 -2.68", "H 2.00 -2.51 -3.17", "H 0.72 -1.28 -3.29", "H 3.05 -2.01 -0.53", "H 2.45 -3.56 -1.14", "H 1.83 -2.89 0.39", "C 2.65 0.82 -0.26", "C 2.68 -0.18 1.93", "H 3.07 1.77 0.09", "H 3.47 0.20 -0.63", "H 2.01 1.07 -1.12", "H 3.53 -0.82 1.65", "H 3.09 0.72 2.40", "H 2.08 -0.71 2.67", "C -1.67 2.58 -0.09", "H -1.58 3.39 -0.83", "H -2.19 3.01 0.79", "H -2.34 1.83 -0.51", "H 0.69 3.84 0.19", "H -0.10 3.51 1.75", "H 1.35 2.60 1.29", "Si -0.57 1.44 -3.11", "H -2.35 -0.17 -2.21", "O -0.55 -4.31 -2.28", "H -4.10 -1.45 -2.07", "O -3.29 -0.08 -2.50", "O 2.01 -0.57 -5.46", "O -2.05 2.06 -3.39", "O -0.02 0.92 -4.59", "H -0.36 -5.11 -1.78", "O 0.42 2.66 -2.63", "O -4.40 -2.37 -1.90", "O 2.21 -3.23 -5.84", "O -1.05 -3.34 -4.64", "Si 1.45 0.96 -5.27", "Si -3.48 1.29 -3.36", "O -4.62 2.17 -2.66", "Si 1.57 -1.84 -6.40", "O 2.26 2.01 -4.30", "O -0.05 -1.86 -6.47", "Si -1.48 -4.50 -3.61", "Si 1.45 3.30 -3.69"]}, "run_times": ["the ground state of a slab in VASP, in PBEsol and then r²SCAN and then HSE06, with its answer to a field (139 atoms): 1,321 s on 16 vCPUs (AMD EPYC).", "a core hole of a slab in VASP, in PBEsol and then r²SCAN and then HSE06, 8 runs (139 atoms): 543 to 1,190 s each on 16 vCPUs (AMD EPYC, Intel Xeon)."]}